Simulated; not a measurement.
{"material": "amorphous Hf₆₂Mg₁₇Zr₁₅Si₆ oxynitride with 11% N", "nominal_atomic_percent": {"Hf": 22.67, "Mg": 6.22, "N": 6.98, "O": 56.45, "Si": 2.19, "Zr": 5.49}, "how_its_cells_were_made": "The learned potential PET-MAD-S 1.6 cooled 6 melts of about 99 atoms (starting temperature 4100 to 4500 K) at 89 to 270 K/ps, with its pressure corrected to DFT's, to 45% of their starting temperature, and then to 300 K in a few ps. VASP, in r²SCAN+rVV10 without spin, then relaxed each glass's atoms and volume at 0 K. Springs kept the hot anions from pairing. So fast a quench leaves more disorder than a real glass has, and the composition may really crystallise or unmix.", "cell": "Number 6 of 6. One cell's values scatter about the glass's.", "atoms_in_the_cell": {"Hf": 23, "Mg": 6, "N": 8, "O": 56, "Si": 2, "Zr": 6}, "structure": {"method": "A learned potential's quench, last relaxed in r²SCAN+rVV10 by our DFT code.", "cubic_cell_side_angstrom": 10.997, "positions_angstrom": {"Hf": [[5.09, 2.14, 9.54], [6.75, 8.49, 4.88], [9.05, 0.18, 5.22], [10.15, 7.29, 0.19], [3.14, 3.11, 7.07], [7.56, 5.5, 5.29], [3.28, 4.22, 0.99], [2.09, 6.48, 6.31], [7.11, 0.26, 2.6], [1.07, 1.78, 9.54], [10.13, 7.74, 6.03], [10.49, 2.7, 6.97], [6.88, 10.13, 8.14], [4.03, 6.49, 8.69], [5.06, 2.67, 3.74], [3.36, 7.35, 0.7], [4.04, 9.72, 3.36], [6.91, 2.23, 6.65], [1.21, 9.96, 0.52], [3.63, 0.98, 1.08], [6.77, 8.78, 0.7], [1.87, 3.44, 4.09], [1.47, 0.34, 6.04]], "Mg": [[1.82, 4.71, 9.55], [0.03, 2.78, 1.11], [8.56, 2.86, 3.54], [4.51, 0.04, 6.0], [4.37, 6.05, 3.53], [6.39, 3.58, 1.18]], "N": [[0.28, 3.64, 8.58], [3.26, 7.82, 7.31], [0.17, 6.1, 6.78], [2.91, 5.09, 7.64], [0.01, 0.96, 7.72], [1.29, 2.6, 5.82], [9.06, 0.94, 3.1], [3.5, 5.62, 10.52]], "O": [[9.83, 9.72, 6.36], [5.15, 2.92, 7.59], [0.15, 10.57, 2.02], [3.07, 0.85, 7.15], [10.36, 6.48, 2.13], [5.68, 1.38, 5.21], [10.63, 9.08, 10.46], [0.54, 2.14, 2.92], [3.33, 7.86, 3.09], [4.91, 0.69, 2.71], [2.73, 5.76, 2.05], [6.03, 9.33, 2.64], [8.86, 4.83, 3.92], [3.15, 2.65, 2.63], [8.42, 7.93, 1.03], [5.91, 6.07, 8.41], [7.27, 10.8, 0.74], [2.9, 10.83, 4.62], [1.54, 3.63, 0.24], [8.81, 6.25, 9.93], [5.03, 9.39, 5.09], [6.85, 2.38, 2.66], [1.74, 1.06, 0.47], [3.13, 10.0, 1.44], [2.59, 5.62, 4.54], [2.96, 2.64, 9.14], [0.44, 6.19, 9.98], [10.26, 1.79, 10.58], [8.54, 2.76, 8.02], [4.62, 2.77, 0.46], [5.11, 4.45, 2.51], [4.39, 0.46, 10.32], [8.37, 5.66, 7.11], [9.54, 3.88, 1.75], [1.4, 10.6, 9.5], [7.12, 8.46, 6.9], [6.83, 8.67, 9.62], [0.06, 0.18, 4.56], [6.64, 3.74, 5.2], [0.45, 4.84, 3.48], [5.29, 7.46, 0.9], [4.94, 10.15, 7.77], [1.29, 9.63, 7.15], [6.95, 2.82, 10.48], [6.58, 1.1, 8.66], [8.57, 7.32, 4.88], [8.91, 2.26, 5.52], [7.84, 10.01, 4.17], [3.72, 3.36, 5.1], [1.29, 7.96, 1.22], [0.78, 7.77, 4.79], [6.02, 6.59, 4.59], [9.69, 7.92, 8.1], [8.74, 10.72, 9.01], [3.28, 8.35, 9.95], [7.52, 0.26, 6.55]], "Si": [[10.72, 0.73, 3.05], [9.99, 5.03, 2.76]], "Zr": [[8.42, 1.67, 9.7], [10.56, 9.9, 8.45], [1.34, 6.88, 3.11], [10.28, 5.52, 8.49], [3.08, 9.57, 8.32], [7.58, 7.06, 8.51]]}}, "density": {"method": "The volume that VASP's r²SCAN+rVV10 gave after the learned potential's quench.", "known_error": "It was 4% from the measured density (root mean square) in 45 oxide glasses and dense films.", "g_per_cm3": 7.32}, "thermal_conductivity": {"method": "Calculated by the harmonic theory of Allen and Feldman, in r²SCAN+rVV10 without spin, by our plane-wave PAW DFT code. That relaxed the cell's atoms again at its volume, to 0.003 eV/Å, and found its force constants by perturbation theory, at 500 eV and Γ. They were interpolated to 4×4×4 wavevectors, with the long-ranged forces of the Born charges. A mode's diffusivity sums its couplings to the others by the heat flux, and we gave that sum's delta function a Gaussian's standard deviation of 1.2 meV, which is four spacings of the lower half of the modes. The modes have Bose–Einstein statistics, and the structure is frozen at every temperature. Anharmonicity, the long free paths of sound waves, any electrons' heat and a film's interfaces are left out.", "known_error": "It usually reads low, and it failed its check on films. For about 55 bulk oxide glasses at room temperature, it gave a median 0.8 of the measured value, and 0.65 to 1.1 for eight in ten. About a quarter of those were measured as diffusivities, which we multiplied by our own heat capacities. For 19 oxide and nitride films the median was 0.8 too, but that range was 0.5 to 1.6, and it predicted the changes between one laboratory's films no better than assuming none. In–Zn and In–Ga–Zn oxides read 0.45 to 0.75, and no oxide of Hf or Zr could be checked. Other temperatures are nearly unchecked, and the cold values can be much lower still, as Si₃N₄'s was at 100 K.", "at_300_k_w_per_m_k": 0.728, "along_x_y_and_z_at_300_k_w_per_m_k": [0.731, 0.701, 0.753], "by_temperature_w_per_m_k": {"100 K": 0.356, "150 K": 0.494, "200 K": 0.598, "250 K": 0.674, "300 K": 0.728, "400 K": 0.797, "500 K": 0.836, "600 K": 0.859}}, "dielectric_response": {"method": "Perturbation theory in r²SCAN+rVV10 by our DFT code, on a shifted 2×2×2 mesh, with the ions' part from the harmonic modes at Γ. One soft mode can dominate that part in a cell.", "known_error": "These weren't themselves checked against measurements. In 356 oxide cells both constants were a median 2% above those of a method in VASP, whose static constant erred by about 25% against measured oxides. That one was 1.6 to 1.8 times too high for five of nine films with much La or Zr, and only 0.4 to 0.6 of the four highest measured constants, those of Nb₂O₅, SrTa₂O₆, LaLuO₃ and a bismuth borate.", "electronic_dielectric_constant": 4.23, "static_dielectric_constant": 16.7, "mean_born_charges_e": {"Hf": 4.74, "Mg": 2.1, "N": -2.92, "O": -2.41, "Si": 3.49, "Zr": 4.92}}, "notes_on_the_results": {"remarks": ["1 of the 6 melts showed Bragg peaks at first, and ended amorphous only when cooled again, faster."]}, "run_times": ["r²SCAN+rVV10 relaxation, perturbation theory with a field and Allen–Feldman sums in our DFT code (101 atoms): 809 s on 16 vCPUs (AMD EPYC)."]}